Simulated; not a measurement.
{"title": "The residual resistivity of Ru (hcp) with Ag on sites of Ru, 6.2 for each 100 of all its sites", "composition, at.%": {"Ru": 93.8, "Ag": 6.2}, "the perfect crystal": "Ru (hcp), P6_3/mmc (194)", "series": ["The residual resistivity of Ru (hcp) with Ag on sites of Ru", "The residual resistivity of Ru (hcp) with defects, about 6 for each 100 of all the crystal's sites", "The residual resistivity of metals with Ag on sites of the host, about 6 for each 100 of all the crystal's sites"], "method": "The Kubo–Greenwood formula, summed by our own script on the levels and velocities of plane-wave PAW DFT in VASP 6.6.1, in r²SCAN, PBEsol and LDA, all on structures that PBEsol relaxed at 400 eV on 2×2×2 k-points. Each method has one self-consistent run on each cell, on 8 other inequivalent k-points, at 400 eV, with a Gaussian smearing of 0.1 eV and the PBE PAW datasets Ru and Ag. The runs have no spin, and no moments were tried. A periodic cell conducts perfectly by itself, so each one's conductivity, as a mean over directions, was summed with an added scattering rate η of 0.1 to 0.5 eV (a Lorentzian's half width), and fitted to 1/(ρ + aη) + cη. The result is the cells' mean ρ, and the extrapolation is our own. The atoms are at rest, so it leaves out phonons, as well as grain boundaries, surfaces, spin–orbit coupling and localisation beyond the cell.", "structures found by": "Three supercells of different shapes each had 192 Ru sites. In each, 12 random Ru atoms were replaced by Ag. Each cell was shaken and relaxed on the learned potential PET-MAD, and PBEsol then relaxed its atoms and its cell. The disorder is frozen in, and wasn't annealed. We didn't calculate whether the crystal would hold so much, or would hold it in this form, so a real film may instead have other defects, clusters or a second phase.", "our tests": "We compared about 680 of our results with about 3 defects for each 100 sites, in PBEsol, with the dilute limit by another method and program, which they needn't match exactly. In hosts with ample carriers, about 530 defects with no spin gave a median of 0.99 times that limit, with four fifths between 0.78 and 1.22 times, and all between 0.3 and 2.5. Another 70 weak scatterers, whose limit is under 5 µΩ·cm, gave 0.8 to 2.3 times, and 34 that were run with spin 0.2 to 1.9. In semimetals and other hosts with few carriers, 46 gave 0.1 to 3.3 times. That leaves out the cases that we call unresolved and ten whose guests lay in another place, and no larger amount was compared. The functionals share these errors, so their spread is no bound on them.", "lab check": "This method narrowly passed its lab check on crystals. r²SCAN (or PBEsol, for three with moments) was off by a factor of 1.32 on average, where our limit for passing is 1.35, against the measured residual resistivities of 21 crystals with 2 to 26% of vacancies or solutes. It gave 0.6 to 1.3 times the measured value, but 3.5 times for one nitride whose perfect crystal is unstable. It put in the right order all ten pairs that differ only in amount, and whose measured values differ by over 20%. None had interstitials or exchanged atoms, and none was of NiAl, TiN, Ru, Mo, Rh or Ir.", "results": {"r²SCAN": {"the residual resistivity, in µΩ·cm": 24.9, "the same from each cell alone, µΩ·cm": [23.1, 25.6, 26.1], "the same from η of 0.2 to 0.6 eV, µΩ·cm": 26.3, "the same for the perfect crystal, which should give zero, µΩ·cm": 0.3, "states at the Fermi level, per eV and atom": 0.8, "the perfect crystal's states there": 0.83}, "PBEsol": {"the residual resistivity, in µΩ·cm": 25.2, "the same from each cell alone, µΩ·cm": [24.0, 25.3, 26.3], "the same from η of 0.2 to 0.6 eV, µΩ·cm": 26.5, "the same for the perfect crystal, which should give zero, µΩ·cm": 0.3, "states at the Fermi level, per eV and atom": 0.83, "the perfect crystal's states there": 0.85}, "LDA": {"the residual resistivity, in µΩ·cm": 24.7, "the same from each cell alone, µΩ·cm": [23.2, 25.0, 25.9], "the same from η of 0.2 to 0.6 eV, µΩ·cm": 26.1, "the same for the perfect crystal, which should give zero, µΩ·cm": 0.3, "states at the Fermi level, per eV and atom": 0.83, "the perfect crystal's states there": 0.86}}, "the methods' range, as % of their mean": 2, "the resistivity over the number of defects for each 100 of all the sites, µΩ·cm": {"r²SCAN": 4.0, "PBEsol": 4.0, "LDA": 4.0}, "each element's rough share of the states at the Fermi level within the atoms' spheres, in r²SCAN, %": {"Ru": 98, "Ag": 2}, "the relaxed cells, in PBEsol": {"density, g/cm³": 12.6, "the perfect crystal's density, g/cm³": 12.7, "swelling over the perfect crystal with as many sites, % by volume (unsure by 0.5 points or more)": 1.3, "the largest principal strain of any cell against the perfect crystal, at equal volumes, % (unsure by up to 2 points)": 0.4, "rms move of the atoms from their sites, Å": 0.05, "shortest and typical distance from an atom of the first element to the nearest of the second, Å": {"Ag–Ag": [2.66, 3.57], "Ag–Ru": [2.64, 2.67], "Ru–Ru": [2.52, 2.59]}}, "the first cell": {"vectors, Å": [[5.388, -9.33, -8.542], [10.773, 0.002, 8.537], [-5.386, -9.321, 8.534]], "atoms, Å": [["Ru", 1.34, -14.77, 1.1], ["Ru", 2.7, -15.54, 3.17], ["Ru", 0.01, -12.44, 1.08], ["Ru", 1.36, -13.21, 3.15], ["Ru", 1.4, -13.2, 7.52], ["Ru", -1.36, -10.07, 5.32], ["Ru", -0.01, -10.83, 7.51], ["Ru", -2.69, -7.81, 5.28], ["Ru", -1.33, -8.58, 7.48], ["Ru", 2.7, -17.11, 1.12], ["Ru", 4.05, -17.88, 3.21], ["Ru", 4.04, -14.78, 5.34], ["Ru", 5.4, -15.49, 7.46], ["Ru", 2.66, -12.44, 1.05], ["Ru", 4.03, -13.22, 3.25], ["Ru", 2.73, -12.44, 5.32], ["Ru", 4.05, -13.2, 7.47], ["Ru", 1.35, -10.11, 1.12], ["Ru", 2.69, -10.9, 3.21], ["Ru", 1.37, -10.07, 5.32], ["Ru", 2.67, -10.9, 7.41], ["Ru", 1.31, -10.1, 9.63], ["Ru", 2.7, -10.84, 11.78], ["Ru", -0.03, -7.78, 1.17], ["Ru", 1.35, -8.54, 3.21], ["Ru", 0.0, -7.78, 5.35], ["Ru", 1.36, -8.56, 7.47], ["Ru", 0.0, -7.77, 9.6], ["Ru", 1.36, -8.54, 11.73], ["Ru", -1.32, -5.46, 5.33], ["Ru", 0.04, -6.23, 7.47], ["Ru", 4.04, -14.8, 1.12], ["Ru", 5.4, -15.53, 3.19], ["Ru", 2.67, -12.42, -3.15], ["Ru", 4.02, -13.23, -1.14], ["Ru", 6.75, -14.77, 5.33], ["Ru", 8.1, -15.55, 7.45], ["Ru", 6.75, -13.22, 3.26], ["Ru", 5.38, -12.44, 5.32], ["Ru", 6.73, -13.23, 7.46], ["Ru", 5.42, -12.46, 9.59], ["Ru", 6.72, -13.2, 11.73], ["Ru", 4.0, -10.1, -3.29], ["Ru", 4.01, -10.05, 1.14], ["Ru", 5.38, -10.86, 3.24], ["Ru", 4.04, -10.1, 5.35], ["Ru", 5.41, -10.89, 7.41], ["Ru", 5.4, -10.89, 11.79], ["Ru", 2.71, -7.74, -3.27], ["Ru", 4.04, -8.54, -1.08], ["Ru", 2.72, -7.76, 1.12], ["Ru", 4.04, -8.53, 3.23], ["Ru", 2.69, -7.78, 5.33], ["Ru", 4.04, -8.52, 7.43], ["Ru", 2.68, -7.73, 9.6], ["Ru", 4.04, -8.54, 11.8], ["Ru", 8.08, -17.09, 5.33], ["Ru", 9.42, -17.87, 7.45], ["Ru", 1.35, -5.43, 1.12], ["Ru", 2.7, -6.21, 3.22], ["Ru", 1.35, -5.45, 5.32], ["Ru", 2.68, -6.21, 7.46], ["Ru", 6.78, -14.8, 1.06], ["Ru", 8.09, -15.54, 3.21], ["Ru", 0.02, -3.09, 1.01], ["Ru", 1.39, -3.88, 3.2], ["Ru", 5.42, -12.46, -3.21], ["Ru", 6.78, -13.26, -1.13], ["Ru", 9.43, -14.76, 9.59], ["Ru", 0.0, -15.54, 3.2], ["Ru", 8.08, -12.44, 5.35], ["Ru", 9.44, -13.2, 7.45], ["Ru", 8.07, -12.43, 9.6], ["Ru", -1.36, -13.22, 3.13], ["Ru", 6.74, -10.06, 1.12], ["Ru", 8.06, -10.9, 3.26], ["Ru", 6.74, -10.1, 5.34], ["Ru", 8.09, -10.87, 7.47], ["Ru", 6.77, -10.1, 9.62], ["Ru", 8.09, -10.88, 11.74], ["Ru", 6.74, -10.09, 13.87], ["Ru", -2.69, -10.9, 7.45], ["Ru", 5.39, -7.81, -3.28], ["Ru", 6.72, -8.54, -1.06], ["Ru", 5.38, -7.79, 1.12], ["Ru", 6.74, -8.55, 3.23], ["Ru", 5.39, -7.76, 5.33], ["Ru", 6.74, -8.55, 7.47], ["Ru", 5.41, -7.74, 9.62], ["Ru", 6.73, -8.54, 11.72], ["Ru", 5.4, -7.76, 13.88], ["Ru", -4.05, -8.58, 7.45], ["Ru", 4.01, -5.47, -3.27], ["Ru", 4.02, -5.42, 1.14], ["Ru", 5.38, -6.24, 3.19], ["Ru", 4.05, -5.44, 5.34], ["Ru", 5.4, -6.22, 7.47], ["Ru", 4.04, -5.45, 9.6], ["Ru", 5.38, -6.21, 11.74], ["Ru", 9.43, -14.76, 5.32], ["Ru", 10.73, -15.54, 7.47], ["Ru", -2.73, -12.44, 5.31], ["Ru", 3.97, -3.88, -1.02], ["Ru", 2.68, -3.1, 1.08], ["Ru", 3.99, -3.87, 3.22], ["Ru", 2.7, -3.1, 5.34], ["Ru", 4.04, -3.89, 7.48], ["Ru", 8.1, -12.47, 1.06], ["Ru", 9.44, -13.2, 3.2], ["Ru", 1.34, -0.78, 1.07], ["Ru", 2.69, -1.55, 3.18], ["Ru", 6.76, -10.09, -3.27], ["Ru", 8.07, -10.91, -1.12], ["Ru", 0.01, -17.1, 1.06], ["Ru", 6.73, -8.57, -5.37], ["Ru", 10.77, -12.44, 5.34], ["Ru", 1.31, -13.19, -1.07], ["Ru", 10.79, -10.9, 3.25], ["Ru", 9.43, -10.1, 5.32], ["Ru", 10.77, -10.92, 7.47], ["Ru", 9.41, -10.11, 9.59], ["Ru", 0.0, -10.87, 3.16], ["Ru", 8.05, -7.75, -3.28], ["Ru", 8.02, -7.73, 1.12], ["Ru", 9.41, -8.52, 3.23], ["Ru", 8.08, -7.76, 5.34], ["Ru", 9.36, -8.58, 7.46], ["Ru", 8.08, -7.78, 9.61], ["Ru", -1.35, -8.55, 3.2], ["Ru", 1.39, -14.8, 5.26], ["Ru", 8.1, -6.21, -1.08], ["Ru", 6.78, -5.45, 1.08], ["Ru", 8.09, -6.23, 3.21], ["Ru", 6.73, -5.46, 5.4], ["Ru", 8.05, -6.23, 7.49], ["Ru", 6.72, -5.43, 9.61], ["Ru", 8.06, -6.25, 11.75], ["Ru", 12.1, -14.75, 5.27], ["Ru", 5.37, -3.09, 0.99], ["Ru", 5.37, -3.11, 5.37], ["Ru", 6.73, -3.88, 7.45], ["Ru", 10.78, -12.48, 1.06], ["Ru", 12.08, -13.21, 3.19], ["Ru", -1.34, -10.1, 9.61], ["Ru", 5.36, -1.53, 3.2], ["Ru", 9.43, -10.12, -3.25], ["Ru", 10.79, -10.92, -1.12], ["Ru", 12.12, -10.12, 5.28], ["Ru", 2.69, -10.9, -1.05], ["Ru", 10.82, -7.72, 1.11], ["Ru", 12.13, -8.57, 3.19], ["Ru", 10.75, -7.78, 5.24], ["Ru", 9.43, -5.44, 1.07], ["Ru", 10.77, -6.2, 3.2], ["Ru", 9.41, -5.42, 5.27], ["Ru", 9.4, -5.45, 9.59], ["Ru", 0.02, -6.24, 3.2], ["Ru", 2.7, -12.45, 9.57], ["Ru", 9.47, -3.87, 3.19], ["Ru", 8.09, -3.09, 5.38], ["Ru", 9.41, -3.86, 7.48], ["Ru", 8.06, -3.09, 9.56], ["Ru", 6.73, -0.77, 5.34], ["Ru", 8.09, -1.56, 7.46], ["Ru", 12.17, -10.1, 1.03], ["Ru", 13.44, -10.86, 3.19], ["Ru", 5.42, -17.08, 5.27], ["Ru", 12.17, -8.54, -1.08], ["Ru", 13.47, -7.77, 1.07], ["Ru", 4.04, -8.55, -5.37], ["Ru", 6.73, -14.76, 9.6], ["Ru", 13.47, -6.21, 3.17], ["Ru", 12.14, -5.43, 5.28], ["Ru", 2.72, -6.19, -1.05], ["Ru", 10.78, -3.12, 5.34], ["Ru", 1.37, -3.85, -1.07], ["Ru", 4.05, -10.09, 13.87], ["Ru", 10.79, -1.53, 7.47], ["Ru", 14.8, -10.11, 1.06], ["Ru", 5.41, -10.85, -5.33], ["Ag", 0.0, -12.44, 5.35], ["Ag", 5.39, -12.45, 1.07], ["Ag", 5.38, -10.88, -1.08], ["Ag", 4.05, -10.09, 9.59], ["Ag", 5.39, -6.19, -1.08], ["Ag", 9.44, -10.1, 1.08], ["Ag", 9.44, -8.54, -1.08], ["Ag", 2.68, -15.56, -1.08], ["Ag", 6.72, -3.87, 3.21], ["Ag", 1.33, -8.55, -1.07], ["Ag", 10.77, -6.21, 7.45], ["Ag", -1.36, -3.87, 3.19]]}, "run_times": ["relaxations with the learned potential PET-MAD, and not DFT, 4 runs (192 atoms): 31 to 36 s each on 4 vCPUs (AMD EPYC).", "PBEsol relaxation, in VASP, 4 runs (192 atoms): 1,174 to 2,268 s each on 32 vCPUs (AMD EPYC, Intel Xeon).", "r²SCAN single point with optical matrix elements, in VASP, 6 runs (192 atoms): 1,785 to 3,901 s each on 32 vCPUs (AMD EPYC, Intel Xeon).", "PBEsol single point with optical matrix elements, in VASP, 6 runs (192 atoms): 1,512 to 4,204 s each on 32 vCPUs (AMD EPYC).", "LDA single point with optical matrix elements, in VASP, 6 runs (192 atoms): 1,829 to 3,692 s each on 32 vCPUs (AMD EPYC, Intel Xeon)."]}